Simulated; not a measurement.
{"formula": "Y2NbPd9", "space_group": "P4/mmm", "property": "orbital make-up of the electronic states", "method": {"name": "r²SCAN, with Löwdin's projections of the states", "program": "our DFT code", "known_error": "In our tests on 61 crystals, our DFT code and VASP agreed within 0.05 eV on a centre and 1 point on a share nine times in ten, but another choice of orbitals often changes a share by 10 to 60% of itself, and typically moves a centre by 0.1 eV, or by 0.3 for an early metal's d and 0.7 for a metal's p."}, "notes": ["Our DFT code projects the states on free atoms' orbitals, made orthogonal by Löwdin's method, and our own script averages over energy, so counts and shares are approximate.", "A shell's centre is the mean energy of the middle 80% of its filled states, over all its element's atoms, and its marks are the means around their 10% and 90% points. Its count includes its share of the bonds, so a formally empty shell has one too.", "Energies are from the Fermi level, and states are counted down to −12 eV, or −17 for Y 4d and Nb 4d. A shell may have gaps between its marks, so its centre is a mean and needn't be a level. Weight in a distant band can pull a mark far out, and the centre too.", "Densities of states are of both spins, and are converged to about 5%, except beside narrow peaks and in dips. Those at the Fermi level are averaged over about 0.1 eV, so beside a steep edge they take in its tail.", "The d shell of Y is wide enough to take in part of the neighbours' states, so its weight in the filled states and at the Fermi level can be too high."], "caution": "Some of these results are doubtful; see the notes after them.", "values": {"filled_shells": {"Y 4d": {"electrons_per_atom": 2.0, "centre_eV": -2.97, "lower_mark_eV": -4.8, "upper_mark_eV": -0.7}, "Nb 4d": {"electrons_per_atom": 3.9, "centre_eV": -3.35, "lower_mark_eV": -5.4, "upper_mark_eV": -0.6}, "Pd 4d": {"electrons_per_atom": 9.3, "centre_eV": -3.1, "lower_mark_eV": -4.8, "upper_mark_eV": -1.4}}, "states_at_the_fermi_level_per_eV_per_atom": 0.14, "mean_states_per_eV_per_atom_in_ranges_from_the_fermi_level": {"−1.5 to 0 eV": 0.72, "−0.3 to 0 eV": 0.2, "0 to 0.3 eV": 0.12, "0 to 1.5 eV": 0.52}, "shares_at_the_fermi_level_percent": {"Nb 4d": 26, "Pd 4d": 19, "Y 4d": 15, "the rest": 40}, "states_at_the_fermi_level_per_eV_per_atom_of_its_element": {"Y 4d": 0.12, "Nb 4d": 0.43, "Pd 4d": 0.035}}, "structure": {"cell": {"a": 4.036, "c": 12.142}, "sites": [["Y", "2g", 0, 0, 0.3332], ["Nb", "1a", 0, 0, 0], ["Pd", "1c", 0.5, 0.5, 0], ["Pd", "2e", 0, 0.5, 0.5], ["Pd", "2h", 0.5, 0.5, 0.3263], ["Pd", "4i", 0, 0.5, 0.1532]], "relaxed_in": "r²SCAN", "starting_structure": "a calculated one from the Alexandria database"}, "ground_state": {"method": "r²SCAN", "program": "our DFT code", "energy_above_hull_meV_per_atom": 0, "magnetic_order": "none"}, "notes_on_the_results": {"notes": ["Within 1.5 eV of the Fermi level the density of states, per eV and atom and averaged over about 0.1 eV, is highest (1.27) at −0.90 eV. Within 1.5 eV of the Fermi level it is lowest (0.11) at +0.20 eV.", "The rest of the states lies in shells that aren't named, such as most elements' outer s, or in no orbital, as between the atoms. At the Fermi level it is so large that the named shells are a poor description. Most metals' empty p shells aren't projected on, so their neighbours' counts and shares take in part of that weight."]}, "run_times": {"this_property": ["Our DFT code, r²SCAN single point with density of states (12 atoms, 243 k-points, 1,536-point k-mesh for the density of states): 28 s on 16 vCPUs (AMD EPYC)."]}}